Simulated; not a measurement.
{"formula": "TlMnH2Cl8", "space_group": "C2/m", "property": "band gap", "method": {"name": "HSE06, without phonons or spin–orbit coupling, but for the values that name the coupling", "program": "dft", "known_error": "In our tests on 44 magnetic insulators of 3d metals, HSE06 missed the measured gap, mostly an edge of absorption, by 0.7 eV on average, and was usually too wide."}, "notes": ["Whether the gap is direct is judged in the zone of the magnetic cell, which is twice as large as the crystal's primitive cell and folds its bands.", "That is with the moments along c, and is only an estimate, since a magnet's band edges may be other states in the two methods.", "The remaining notes are on the crystal's structure and ground state.", "r²SCAN+U+rVV10 can choose the wrong magnetic order, or give one to a crystal that really has none."], "caution": "The crystal's structure or ground state is in some doubt; see the notes after the results.", "structure": {"cell": {"a": 10.295, "b": 7.391, "c": 7.235, "beta": 92.91}, "sites": [["Tl", "2a", 0, 0, 0], ["Mn", "2c", 0, 0, 0.5], ["H", "4i", 0.252, 0, 0.7937], ["Cl", "4i", 0.2204, 0, 0.5295], ["Cl", "4i", 0.266, 0, 0.982], ["Cl", "8j", 0.0078, 0.2364, 0.2575]], "relaxed_in": "r²SCAN+U+rVV10 (U = 1.7 eV on Mn)", "starting_structure": "a calculated one from the Alexandria database"}, "values": {"band_gap_eV": 2.19, "gap_type": "indirect, but nearly direct", "least_direct_gap_eV": 2.2, "band_gap_with_spin_orbit_eV": 2.19, "sizes_of_the_largest_moments_within_atomic_spheres_μB": {"Mn": 3.73}}, "ground_state": {"method": "r²SCAN+U+rVV10", "program": "dft", "energy_above_hull_meV_per_atom": 36, "band_gap_eV": 1.12, "band_gap_with_spin_orbit_eV": 1.12, "magnetic_order": "antiferromagnetic"}, "notes_on_the_results": {"notes": ["Spin–orbit coupling doesn't change the gap in r²SCAN+U+rVV10 on this structure, and so is taken not to change HSE06's.", "The remaining notes are on the crystal's structure and ground state.", "The crystal's relaxation moved far from the starting structure."]}, "run_times": {"this_property": ["HSE06 single point with band energies (24 atoms, 18 k-points, bands at 11 k-points, spin-polarised): 71 s on 32 vCPUs (Intel Xeon)."]}}